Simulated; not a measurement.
{"formula": "Pt19Ge12", "space_group": "C2", "property": "electric field gradients and quadrupole couplings", "method": {"name": "r²SCAN", "program": "dft", "known_error": "These runs use's own PAW data, which differ from the ground state's."}, "notes": ["The gradients are for atoms at rest. Vzz is the tensor's principal value of largest size. A coupling is the size of eQVzz/h, for the isotope's tabulated quadrupole moment Q (Stone, IAEA, INDC(NDS)-0833, 2021). A site's number counts its element's sites in the structure's order.", "Spin–orbit coupling is left out, which can move the gradients at and beside Pt. In our tests it moved some heavy elements' by next to nothing, and Bi's in Bi₂Se₃ by over half."], "caution": "Some of these results are doubtful; see the notes after them.", "structure": {"cell": {"a": 12.199, "b": 6.926, "c": 12.207, "beta": 88.45}, "sites": [["Pt", "2a", 0, 0, 0], ["Pt", "4c", 0.0313, 0.2567, 0.8151], ["Pt", "4c", 0.0438, 0.6928, 0.6054], ["Pt", "4c", 0.041, 0.6541, 0.8858], ["Pt", "4c", 0.1605, 0.1766, 0.6199], ["Pt", "4c", 0.0946, 0.0615, 0.351], ["Pt", "4c", 0.1517, 0.7188, 0.2469], ["Pt", "4c", 0.1478, 0.4626, 0.4388], ["Pt", "4c", 0.2113, 0.987, 0.8945], ["Pt", "4c", 0.2182, 0.0757, 0.1297], ["Ge", "2a", 0, 0.3539, 0], ["Ge", "2b", 0, 0.2449, 0.5], ["Ge", "4c", 0.069, 0.9262, 0.7512], ["Ge", "4c", 0.179, 0.8371, 0.4814], ["Ge", "4c", 0.1501, 0.3625, 0.2426], ["Ge", "4c", 0.1576, 0.4916, 0.7238], ["Ge", "4c", 0.1676, 0.7514, 0.0419]], "relaxed_in": "r²SCAN", "starting_structure": "a guess, made by putting other elements into another crystal's structure, and relaxing or resizing it with learned potentials"}, "values": {"sites": {"Pt1": {"Vzz_1e21_V_per_m2": -7.35, "asymmetry": 0.93, "Vzz_axis": "at 90° to its shortest bond (to Ge)"}, "Pt2": {"Vzz_1e21_V_per_m2": 12.3, "asymmetry": 0.31, "Vzz_axis": "along a"}, "Pt3": {"Vzz_1e21_V_per_m2": 14.4, "asymmetry": 0.39, "Vzz_axis": "at 51° to its shortest bond (to Ge)"}, "Pt4": {"Vzz_1e21_V_per_m2": -7.81, "asymmetry": 0.2, "Vzz_axis": "at 65° to its shortest bond (to Ge)"}, "Pt5": {"Vzz_1e21_V_per_m2": 12.7, "asymmetry": 0.86, "Vzz_axis": "at 21° to its shortest bond (to Ge)"}, "Pt6": {"Vzz_1e21_V_per_m2": -8.16, "asymmetry": 0.65, "Vzz_axis": "at 20° to its shortest bond (to Ge)"}, "Pt7": {"Vzz_1e21_V_per_m2": -6.72, "asymmetry": 0.67, "Vzz_axis": "at 37° to its shortest bond (to Ge)"}, "Pt8": {"Vzz_1e21_V_per_m2": -8.66, "asymmetry": 0.64, "Vzz_axis": "at 43° to its shortest bond (to Ge)"}, "Pt9": {"Vzz_1e21_V_per_m2": -8.33, "asymmetry": 0.63, "Vzz_axis": "towards a neighbouring Ge"}, "Pt10": {"Vzz_1e21_V_per_m2": 9.54, "asymmetry": 0.17, "Vzz_axis": "at 39° to its shortest bond (to Ge)"}, "Ge1": {"Vzz_1e21_V_per_m2": 32.3, "asymmetry": 0.18, "isotope": "73Ge", "quadrupole_coupling_size_MHz": 153, "highest_NQR_line_MHz": 25.4}, "Ge2": {"Vzz_1e21_V_per_m2": -9.01, "asymmetry": 0.27, "isotope": "73Ge", "quadrupole_coupling_size_MHz": 42.7, "highest_NQR_line_MHz": 7.07}, "Ge3": {"Vzz_1e21_V_per_m2": 12.6, "asymmetry": 0.17, "isotope": "73Ge", "quadrupole_coupling_size_MHz": 59.7, "highest_NQR_line_MHz": 9.92}, "Ge4": {"Vzz_1e21_V_per_m2": 6.88, "asymmetry": 0.23, "isotope": "73Ge", "quadrupole_coupling_size_MHz": 32.6, "highest_NQR_line_MHz": 5.41}, "Ge5": {"Vzz_1e21_V_per_m2": 9.9, "asymmetry": 0.43, "isotope": "73Ge", "quadrupole_coupling_size_MHz": 46.9, "highest_NQR_line_MHz": 7.7}, "Ge6": {"Vzz_1e21_V_per_m2": -6.48, "asymmetry": 0.99, "isotope": "73Ge", "quadrupole_coupling_size_MHz": 30.7, "highest_NQR_line_MHz": 4.68}, "Ge7": {"Vzz_1e21_V_per_m2": 6.83, "asymmetry": 0.78, "isotope": "73Ge", "quadrupole_coupling_size_MHz": 32.4, "highest_NQR_line_MHz": 5.12}}}, "ground_state": {"method": "r²SCAN", "program": "dft", "energy_above_hull_meV_per_atom": 105, "magnetic_order": "none"}, "notes_on_the_results": {"notes": ["By Löwdin's projections in the DFT code, Pt2's d orbitals hold 9.00 electrons, and dxy + dx²−y² − (dxz + dyz)/2 − dz² is −0.05, with z along the axis of Vzz; Pt3's d orbitals hold 9.00 electrons, and dxy + dx²−y² − (dxz + dyz)/2 − dz² is −0.04, with z along the axis of Vzz; Pt5's d orbitals hold 9.02 electrons, and dxy + dx²−y² − (dxz + dyz)/2 − dz² is 0.00, with z along the axis of Vzz. These counts move charge from anions to cations, so they compare only between sites with like neighbours, and to about 0.03 electron. A positive imbalance makes Vzz more positive, but uneven p orbitals, which aren't counted, often outweigh it.", "The gradient at Pt1, Pt2, Pt3, Pt4, Pt5, Pt6, Pt7, Pt8, Pt9 and Pt10 is what is left of large parts that cancel.", "At Ge1, Ge2, Ge3, Ge4, Ge5, Ge6 and Ge7, a coarser mesh of k-points may change the gradient by up to a quarter, or by 0.04 × 10²¹ V/m² where it is small.", "We haven't compared a gradient at Pt1, Pt2, Pt3, Pt4, Pt5, Pt6, Pt7, Pt8, Pt9 and Pt10 with measurement, so the known error doesn't cover it.", "Where the asymmetry is near 1, Vzz's sign and axis say little.", "The remaining notes are on the crystal's structure and ground state.", "The crystal's relaxation moved far from the starting structure."]}, "run_times": {"this_property": ["r²SCAN single point with electric field gradients (31 atoms, 180 k-points): 94 s on 16 vCPUs (Intel Xeon).", "r²SCAN single point with electric field gradients on a coarser k-mesh as a check (31 atoms, 108 k-points): 62 s on 16 vCPUs (Intel Xeon).", "r²SCAN single point (31 atoms, 160 k-points): 2.9 min on 16 vCPUs (Intel Xeon).", "Together these used 87 vCPU-minutes."]}}